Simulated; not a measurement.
{"formula": "Y2O2Te", "space_group": "I4/mmm", "property": "refractive index and optical absorption", "method": {"name": "r²SCAN by independent particles, moved to HSE06's gap, without excitons, local fields, phonons or spin–orbit coupling", "program": "dft", "known_error": "In our tests on 54 crystals with direct gaps over 1.2 eV, it missed the refractive index measured below the gap by 3% on average, while Abbe numbers were about a quarter too high, and absorption near the edge was often only half the measured."}, "notes": ["If p, d or f levels of Te form a band edge, spin–orbit coupling mixes them, which can shrink the spread between polarisations.", "The onsets share the error of HSE06's gap. In our tests on 150 semiconductors to which it gave 1 to 4 eV, HSE06 missed the measured gap by 0.3 eV on average, and was up to about 1 eV too narrow in ionic ones.", "Coordinates of k are in the reciprocal axes of the conventional cell.", "The remaining notes are on the crystal's structure and ground state.", "The gap in r²SCAN is typically 20 to 30% too narrow, by our tests."], "caution": "Some of these results are doubtful; see the notes after them.", "values": {"refractive_index_at_long_wavelengths": 2.5, "electronic_permittivity": 6.27, "refractive_index_at_589_nm": 2.68, "refractive_index_at_589_nm_by_polarisation": {"across c": 2.79, "along c": 2.44}, "birefringence_at_long_wavelengths": 0.245, "birefringence_at_589_nm": 0.349, "abbe_number": null, "onset_of_direct_absorption_at_1_per_μm_eV": 3.03, "onset_above_band_gap_eV": 1.38, "onset_of_direct_absorption_at_10_per_μm_eV": 3.21, "direct_absorption_at_589_nm_per_μm": 0, "efficiency_of_an_ideal_solar_cell_0.5_μm_thick_by_direct_absorption_percent": 2.0}, "structure": {"cell": {"a": 3.924, "c": 12.464}, "sites": [["Y", "4e", 0, 0, 0.3367], ["O", "4d", 0, 0.5, 0.25], ["Te", "2a", 0, 0, 0]], "relaxed_in": "r²SCAN", "starting_structure": "a calculated one from the Materials Project"}, "ground_state": {"method": "r²SCAN", "program": "dft", "energy_above_hull_meV_per_atom": 0, "magnetic_order": "none"}, "notes_on_the_results": {"notes": ["Every transition is moved up by 0.26 eV, which makes the least direct gap 3.03 eV, as in HSE06. The band gap in HSE06 is 1.65 eV, and without phonons nothing is absorbed between the two.", "The transition across r²SCAN's least direct gap, at the zone-boundary point k = (0, 0, 1), is allowed: its Kane energy 2|p|²/m is 7.44 eV, as a mean over polarisations (11 across c and 0.00 along c). That is summed over the 2 transitions within about 0.03 eV of the lowest.", "Some polarisation reaches 1 per μm at 3.03 eV, and at 3.58 eV all of them do, a spread of 0.55 eV. By axis, it is first reached at 3.03 eV across c and 3.58 eV along c.", "Up to 10 eV, the mean ε₂, smoothed, has peaks of 8.9 at 4.7 eV and 11 at 6.1 eV.", "The mean index rises by 0.1682 from 656 to 486 nm, for an Abbe number of 10.0, which doesn't count, since with phonons the crystal would absorb some of that light across its indirect gap.", "Sunlight (AM1.5G) offers 24.0 mA/cm² above the band gap of 1.65 eV, of which a film 500 nm thick on a mirror, with no reflection at its front, absorbs 1.7 by direct transitions. With only the radiative loss of a perfect absorber with that gap, a film's efficiency would be 2.0%. With so indirect a gap a real film also absorbs with a phonon's help, as silicon does, and could be far more efficient.", "Spin–orbit coupling, which is left out, narrows the least direct gap by 0.27 eV, and may move the onsets by as much."]}, "run_times": {"this_property": ["HSE06 single point with band energies (5 atoms, 147 k-points, bands at 5 k-points): 9 s on 16 vCPUs (AMD EPYC).", "r²SCAN single point with independent-particle optics, 2 runs (5 atoms, 200 k-points): 4 s (1 k-point for the optics, 20 empty bands) and 42 s (30 empty bands) on 4 vCPUs (AMD EPYC).", "Together these used 5.5 vCPU-minutes."]}}